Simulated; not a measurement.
{"formula": "Ca3Au4Ga4", "space_group": "Immm", "property": "Mössbauer parameters", "of": {"nucleus": "197Au"}, "method": {"name": "r²SCAN", "program": "dft", "known_error": "Those of linear gold(I) were 11 to 38% too small, and those of square-planar gold(III) up to 1.9 mm/s off, most of all where the measured one is near zero."}, "notes": ["Spin–orbit coupling is left out, which can move the gradients at and beside Au. In our tests it moved some heavy elements' by next to nothing, and Bi's in Bi₂Se₃ by over half.", "Where the asymmetry is near 1, the signs and Vzz's axis say little.", "The line was fitted to shifts from −1.47 to +2.45 mm/s, so one outside that range may be further off."], "caution": "The crystal's structure or ground state is in some doubt; see the notes after the results.", "structure": {"cell": {"a": 4.05, "b": 4.511, "c": 25.926}, "sites": [["Ca", "2a", 0, 0, 0], ["Ca", "4j", 0.5, 0, 0.3544], ["Au", "4i", 0, 0, 0.2559], ["Au", "4j", 0.5, 0, 0.0948], ["Ga", "4i", 0, 0, 0.4517], ["Ga", "4j", 0.5, 0, 0.1927]], "relaxed_in": "r²SCAN", "starting_structure": "a calculated one from the Alexandria database"}, "values": {"sites": {"Au1": {"isomer_shift_mm_per_s": null, "quadrupole_splitting_mm_per_s": 0.67, "Vzz_1e21_V_per_m2": 5.66, "asymmetry": 0.89, "Vzz_axis": "along a"}, "Au2": {"isomer_shift_mm_per_s": null, "quadrupole_splitting_mm_per_s": 4.01, "Vzz_1e21_V_per_m2": 37.1, "asymmetry": 0.34, "Vzz_axis": "along a"}}}, "ground_state": {"method": "r²SCAN", "program": "dft", "energy_above_hull_meV_per_atom": 45, "magnetic_order": "none"}, "notes_on_the_results": {"notes": ["The parameters are for atoms at rest. Velocities are for the γ ray of 77.3 keV. The splitting has the sign of eQVzz, for the ground level's tabulated quadrupole moment Q of +547 mb (Stone, IAEA, INDC(NDS)-0833, 2021). A site's number counts its element's sites in the structure's order.", "At Au1 the isomer shift comes out as +3.38 mm/s.", "At Au2 the isomer shift comes out as +4.98 mm/s.", "By Löwdin's projections in the DFT code, Au1's d orbitals hold 9.61 electrons, and dxy + dx²−y² − (dxz + dyz)/2 − dz² is −0.02, with z along the axis of Vzz; Au2's d orbitals hold 9.62 electrons, and dxy + dx²−y² − (dxz + dyz)/2 − dz² is −0.07, with z along the axis of Vzz. These counts move charge from anions to cations, so they compare only between sites with like neighbours, and to about 0.03 electron. A positive imbalance makes Vzz more positive, but uneven p orbitals, which aren't counted, often outweigh it.", "The isomer shift is against a source in Pt, from the density at the nucleus by a straight line that is fitted to the measured shifts of 12 sites. It misses those by nearly a fifth of their range, so the shift isn't given as a value.", "The remaining notes are on the crystal's structure and ground state.", "Another structure of this formula, one from Alexandria in space group Immm too but with its atoms arranged differently, lies 43 meV per atom below the crystal."]}, "run_times": {"this_property": ["r²SCAN single point with electric field gradients (11 atoms, 880 k-points): 44 s on 4 vCPUs (Intel Xeon).", "r²SCAN single point with electric field gradients on a coarser k-mesh as a check (11 atoms, 400 k-points): 36 s on 4 vCPUs (Intel Xeon).", "r²SCAN single point (11 atoms, 400 k-points): 77 s on 4 vCPUs (Intel Xeon).", "Together these used 10 vCPU-minutes."]}}